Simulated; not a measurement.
{"formula": "C5H8S2", "space_group": "P2_1/c", "property": "band gap", "method": {"name": "HSE06, without phonons or spin–orbit coupling, but for the values that name the coupling", "program": "dft", "known_error": "In our tests on crystals of molecules or rare-gas atoms, HSE06's gap was 2 to 4.6 eV narrower than our G₀W₀'s and 3.8 narrower than one measured band gap, though 0.3 above one edge of absorption."}, "notes": ["HSE06's band edges were sought on its k-mesh, at points where the ground state's bands lie at or near their edges, and where its own levels pointed to a narrower gap. So a place that symmetry doesn't fix is usually taken from those bands, and is only rough.", "Coordinates of k are in the reciprocal axes of the conventional cell."], "structure": {"cell": {"a": 5.697, "b": 18.897, "c": 5.673, "beta": 108.62}, "sites": [["C", "4e", 0.0239, 0.1185, 0.2161], ["C", "4e", 0.036, 0.6511, 0.5438], ["C", "4e", 0.1505, 0.046, 0.2756], ["C", "4e", 0.2141, 0.1595, 0.4266], ["C", "4e", 0.2403, 0.6254, 0.2711], ["H", "4e", 0.0291, 0.0017, 0.2806], ["H", "4e", 0.1054, 0.1851, 0.9243], ["H", "4e", 0.0986, 0.612, 0.6924], ["H", "4e", 0.1376, 0.1944, 0.5365], ["H", "4e", 0.2595, 0.6394, 0.092], ["H", "4e", 0.2629, 0.0328, 0.1576], ["H", "4e", 0.3551, 0.5793, 0.3497], ["H", "4e", 0.351, 0.1882, 0.3658], ["S", "4e", 0.3039, 0.6975, 0.502], ["S", "4e", 0.3445, 0.0769, 0.5847]], "relaxed_in": "r²SCAN+rVV10", "starting_structure": "a measured one from the Crystallography Open Database"}, "values": {"band_gap_eV": 4.84, "gap_type": "indirect", "valence_top_at": "near k = (0.32, 0.03, 0.4)", "conduction_bottom_at": "near k = (0.12, 0, −0.2)", "least_direct_gap_eV": 4.94, "least_direct_gap_at": "zone-boundary point k = (0.5, 0, 0)", "band_gap_with_spin_orbit_eV": 4.84}, "ground_state": {"method": "r²SCAN+rVV10", "program": "dft", "energy_above_hull_meV_per_atom": 181, "band_gap_eV": 3.81, "magnetic_order": "none"}, "notes_on_the_results": {"notes": ["Spin–orbit coupling doesn't change the gap in r²SCAN on this structure, and so is taken not to change HSE06's.", "The remaining notes are on the crystal's structure and ground state.", "Its volume ends 5% smaller than in the measured structure from which it began. The calculation leaves out thermal and zero-point expansion."]}, "run_times": {"this_property": ["HSE06 single point with band energies (60 atoms, 12 k-points, bands at 11 k-points): 52 s on 16 vCPUs (Intel Xeon).", "r²SCAN single point, 2 runs (60 atoms): 6 s (16 k-points) and 14 s (84 k-points) on 16 vCPUs (AMD EPYC).", "r²SCAN single point with band energies, 3 runs (60 atoms, 16 k-points): from 8 s (bands at 27 k-points) to 13 s (bands at 60 k-points) on 16 vCPUs (AMD EPYC), summing to 33 s.", "r²SCAN+SOC single point with band energies (60 atoms, 16 k-points, with a search for the band edges over many further k-points): 26 s on 16 vCPUs (AMD EPYC).", "Together these used 35 vCPU-minutes.", "Of these, the runs added for a study of the band edges with spin–orbit coupling (methods run: r²SCAN, r²SCAN+SOC) used 21 vCPU-minutes.", "A calculation may also rest on runs that weren't added for it."]}}